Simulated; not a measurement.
{"formula": "Ba2TiTaO6", "space_group": "Immm", "property": "magnetic ordering temperature, exchange couplings and magnons", "method": {"name": "r²SCAN+U (U = 1.4 eV on Ti) fit to collinear orders' energies, with a classical Monte Carlo", "program": "The DFT code and UppASD 6.0.2", "known_error": "On oxides and fluorides with a U it was mostly too low, and came within a quarter of the measured ordering temperature for 7 of 9 in our first test but only 1 of 11 in a second, where it gave 0.1 to 2 times the measured one, and it was far too high for a ferromagnetic iodide."}, "notes": ["The couplings are from the energies of collinear orders, with the relaxed crystal held. 16 runs were made, in cells of up to 40 atoms. The k-meshes have 32 to 72 points.", "The magnons are from linear spin-wave theory without anisotropy.", "The Curie–Weiss temperature is much rougher than an ordering temperature, and can have the wrong sign where couplings compete.", "A coupling's neighbours are the number of such pairs that an atom of its first site has, on average.", "With the same couplings, quantum spins S would have mean-field and Curie–Weiss temperatures (S + 1)/S times as large as these classical ones.", "With a U the couplings and magnons may still be too strong. Classical spins order too low, which can hide that in the temperature.", "The values leave out spin–orbit coupling.", "The remaining notes are on the crystal's structure and ground state.", "r²SCAN+U can choose the wrong magnetic order, or give one to a crystal that really has none.", "A U can give moments to a compound with one d electron that really has none, as it does the metal SrVO₃, and VO₂, whose ions really pair.", "With a U, an order of the d orbitals can distort a crystal far more than it really does."], "caution": "Some of these results are doubtful; see the notes after them.", "values": {"neel_temperature_K": 40, "mean_field_temperature_K": 55, "curie_weiss_temperature_K": -79, "model_keeps_the_order": true, "magnon_bandwidth_meV": 35, "fastest_magnon_speed_km_per_s": 16, "slowest_magnon_speed_km_per_s": 13, "mean_spins_with_what_they_induce_μB": {"Ti": 1.0}, "chief_couplings": [{"pair": "Ti–Ti", "distance_Å": 5.78, "neighbours": 8, "spins": "opposed", "J_meV": -2.17}, {"pair": "Ti–Ti", "distance_Å": 8.12, "neighbours": 4, "spins": "parallel", "J_meV": -0.3}, {"pair": "Ti–Ti", "distance_Å": 8.22, "neighbours": 2, "spins": "parallel", "J_meV": -0.91}]}, "structure": {"cell": {"a": 5.701, "b": 5.788, "c": 8.22}, "sites": [["Ba", "4i", 0, 0, 0.2483], ["Ti", "2b", 0, 0.5, 0.5], ["Ta", "2d", 0.5, 0, 0.5], ["O", "4j", 0.5, 0, 0.2569], ["O", "8n", 0.2481, 0.255, 0]], "relaxed_in": "r²SCAN+U (U = 1.4 eV on Ti)", "starting_structure": "a calculated one from the Open Quantum Materials Database"}, "ground_state": {"method": "r²SCAN+U", "program": "dft", "energy_above_hull_meV_per_atom": 0, "magnetic_order": "antiferromagnetic"}, "notes_on_the_results": {"notes": ["They are fitted to E = −Σ J e·e over pairs of unit vectors, so a positive J favours parallel spins. There are 5 couplings, out to 8.2 Å, which take in those of longer bonds. Of the couplings, 2 are too small to tell from none, and taken as none. The fit misses the energies by 0.55 meV per spin, where those energies span 18 meV per spin. So large a misfit could hide weak couplings that matter, so the results are rough.", "All of one atom's couplings add up to: Ti +14.3 meV. In such a sum each counts as positive where it favours this order. In the model, parallel spins lie 17 meV per spin above this order, with the structure held.", "In the model this order is stable against every small turn, so no spiral, canting or other order lies lower.", "The remaining notes are on the crystal's structure and ground state.", "The crystal's relaxation began in space group Fm-3m with 10 atoms in the primitive cell, and didn't keep that symmetry.", "Against the structure on which the magnetic orders were first compared, the lowest one's relaxation strains the crystal by up to 1.1%."]}, "run_times": {"this_property": ["r²SCAN+U single point, 16 runs (spin-polarised): from 14 s (20 atoms, 72 k-points) to 38 s (40 atoms, 32 k-points) on 16 vCPUs (AMD EPYC), summing to 6.2 min.", "UppASD, classical Heisenberg Monte Carlo temperature scan with the model's ground state and spin waves (2 spins and 14 couplings per cell, supercells of some thousands of spins): 18 s on 16 vCPUs (AMD EPYC).", "Together these used 1.7 vCPU-hours."]}}